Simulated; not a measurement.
{"material": "amorphous B₀.₆Ga₀.₄O₁.₅ on monolayer MoS₂", "family": "amorphous insulators on monolayer channels", "design": {"channel": "MoS2", "host": "B", "guest": "Ga", "share": 0.4, "nitrogen": 0}, "what": "one periodic stack of amorphous B₀.₆Ga₀.₄O₁.₅ and monolayer MoS₂, with two interfaces", "formula": "Ga23Mo12B35H8O91S24", "method": "A stack is periodic, with one perfect trigonal prismatic sheet of 12 formula units between the two faces of a film of the insulator. The film was melted and quenched alone by the learned potential PET-MAD, with every mass set to 25 u, and four hydrogens on each face, which extra anions balance (two H₂O in an oxide). Restraints kept it within 21 Å, the anions apart, and each hydrogen on an anion near its face. That potential, with D3's dispersion, laid the sheet on the film and set the stack's height. Then r²SCAN+rVV10 relaxed its atoms for up to about eight steps at Γ, and r²SCAN at one other k-point lined up the sheet and the film's middle by the potentials at their atoms. The insulator's edges are medians over 6 cells of the glass alone, which PET-MAD quenched and r²SCAN relaxed. They are from PBE0 with 1/ε∞ of exact exchange, in one snapshot of PET-MAD's zero-point and 300 K vibrations. The sheet is cut from the 2H crystal, as r²SCAN+rVV10 relaxes that. Its edges are the free sheet's in HSE06, each moved as spin–orbit coupling moves r²SCAN's. The code is our DFT code, but for the crystal, the spin–orbit shifts and the glass's ε∞, which are VASP's.", "check_against_measurements": {"summary": "This method failed its check, against 20 barriers for holes by photoemission on MoS₂ and WS₂ of one or more layers. A change of insulator was 1.31 eV off (root mean square), where 0.5 was allowed and predicting no change gives 1.28. The values were 1.0 eV off, and the worst, one each of TiO₂ and ZnO, 2.5 eV. Three changes of channel on silica were 0.95 eV off, against 0.57. Six conduction edges by internal photoemission were from 0.4 eV too low to 1.4 eV too high. These figures are from before hydrogen was tethered to the anions in the melt. The channel's gap, which the barrier for electrons subtracts, is unchecked, as are the density, the permittivity and the bonds.", "properties": {}}, "caveats": ["The barriers rest on the dipoles of the film's faces, which the potential and the assumed amount of hydrogen set, and the standard errors leave that out. The potential feels no long-range field, and nothing keeps a film unpolarised. So a stack's barriers are for the film's middle, between faces whose own can differ by 2 eV. An insulator that is grown on a sheet may meet it quite differently, and its screening of the sheet's gap isn't included.", "A stack has a gap if r²SCAN gives it over 0.3 eV at its one k-point. The others are averaged in, and the mean is unsound if they are the majority.", "By our own rule, a cell is partly crystallised if its cations' strongest Bragg peak is over half a perfect crystal's. Glassy ones have 0.15 to 0.4 of it, and some lie between.", "The hybrid's gaps of these glasses can miss those of real films by about 2 eV either way. Silica's is 9.9 eV against a measured 8.9 (Afanas'ev and Stesmans, 2000).", "The quick quench leaves defects in some films, such as molecules of water, or silicon with under four anions."], "this_stack": {"electron_barrier_ev": 1.564, "hole_barrier_ev": 3.689, "r2scan_gap_at_one_k_point_ev": 2.146}, "mean_of_all_stacks": {"electron_barrier_ev": 1.578, "hole_barrier_ev": 3.681, "percent_with_a_gap": 100.0}, "partly_crystallised": false, "strongest_bragg_peak_of_the_cations": 0.184, "closest_pair_across_without_hydrogen": {"atoms": "S–O", "angstrom": 3.07}, "hydrogens_on_no_anion": 0, "oxygens_with_two_or_more_hydrogens": 0, "quench_ps": 15.6, "structure_from_learned_potential": {"lattice_angstrom": [[11.0, 0.0, 0.0], [-5.5, 9.526, 0.0], [0.0, 0.0, 27.104]], "sites_fractional": [["Mo", 0.1803, 0.6594, 0.0509], ["S", 0.8453, 0.3252, 0.9943], ["S", 0.8461, 0.3259, 0.1088], ["Mo", 0.3463, 0.993, 0.0515], ["S", 0.0126, 0.6598, 0.994], ["S", 0.0145, 0.6585, 0.1083], ["Mo", 0.1797, 0.1597, 0.0517], ["S", 0.8461, 0.8253, 0.9959], ["S", 0.8458, 0.8266, 0.1093], ["Mo", 0.3461, 0.4926, 0.0515], ["S", 0.0125, 0.1589, 0.9944], ["S", 0.0132, 0.1605, 0.1091], ["Mo", 0.5123, 0.8259, 0.0515], ["S", 0.1797, 0.4923, 0.9939], ["S", 0.1794, 0.4932, 0.1086], ["Mo", 0.5123, 0.3254, 0.0519], ["S", 0.1795, 0.9932, 0.9944], ["S", 0.1801, 0.9936, 0.1092], ["Mo", 0.6779, 0.6586, 0.0522], ["S", 0.3465, 0.3259, 0.9943], ["S", 0.3458, 0.3264, 0.1091], ["Mo", 0.8453, 0.9931, 0.052], ["S", 0.5129, 0.6595, 0.9944], ["S", 0.5114, 0.6596, 0.1092], ["Mo", 0.6784, 0.1586, 0.0518], ["S", 0.3467, 0.8271, 0.9938], ["S", 0.3454, 0.826, 0.1087], ["Mo", 0.8457, 0.4923, 0.0514], ["S", 0.513, 0.1597, 0.9944], ["S", 0.5122, 0.159, 0.1092], ["Mo", 0.0137, 0.8261, 0.0521], ["S", 0.6783, 0.4925, 0.9946], ["S", 0.6793, 0.4925, 0.1092], ["Mo", 0.0129, 0.3261, 0.0515], ["S", 0.6791, 0.9927, 0.9943], ["S", 0.6781, 0.9925, 0.1092], ["O", 0.7764, 0.9585, 0.6407], ["Ga", 0.5862, 0.7639, 0.5557], ["B", 0.2929, 0.4625, 0.7873], ["O", 0.6232, 0.732, 0.7223], ["O", 0.5806, 0.9958, 0.4897], ["Ga", 0.2199, 0.887, 0.4363], ["Ga", 0.6805, 0.9601, 0.2906], ["O", 0.4257, 0.1072, 0.8732], ["B", 0.7832, 0.0155, 0.5976], ["O", 0.06, 0.7054, 0.356], ["O", 0.4193, 0.5087, 0.6633], ["B", 0.8682, 0.3704, 0.4273], ["O", 0.5304, 0.1808, 0.3742], ["O", 0.2546, 0.9293, 0.5837], ["Ga", 0.6141, 0.3053, 0.5521], ["O", 0.6208, 0.4125, 0.3587], ["O", 0.2715, 0.0966, 0.7826], ["O", 0.1434, 0.8378, 0.2863], ["O", 0.9887, 0.2933, 0.7222], ["O", 0.0578, 0.3576, 0.5664], ["O", 0.5802, 0.5773, 0.4516], ["O", 0.5464, 0.0447, 0.7922], ["B", 0.4974, 0.567, 0.4913], ["O", 0.2815, 0.4449, 0.7349], ["O", 0.3856, 0.3091, 0.2749], ["B", 0.3618, 0.9599, 0.5539], ["B", 0.1865, 0.4942, 0.5631], ["O", 0.8041, 0.8368, 0.8036], ["O", 0.8315, 0.7594, 0.3023], ["O", 0.6742, 0.4148, 0.6739], ["B", 0.4523, 0.9496, 0.4731], ["B", 0.0264, 0.24, 0.5943], ["Ga", 0.4487, 0.9809, 0.359], ["Ga", 0.1407, 0.0822, 0.3847], ["Ga", 0.4776, 0.2534, 0.3171], ["B", 0.7354, 0.9023, 0.7856], ["O", 0.1971, 0.5796, 0.5274], ["B", 0.6332, 0.3137, 0.3897], ["O", 0.4958, 0.2634, 0.4988], ["B", 0.9923, 0.6374, 0.4016], ["O", 0.1423, 0.2413, 0.2886], ["O", 0.8729, 0.2476, 0.4119], ["B", 0.689, 0.7013, 0.4352], ["O", 0.6258, 0.2674, 0.2649], ["O", 0.0984, 0.2177, 0.6296], ["B", 0.0614, 0.9871, 0.5542], ["O", 0.6685, 0.5563, 0.7521], ["B", 0.1887, 0.1381, 0.8098], ["O", 0.7637, 0.4754, 0.5453], ["B", 0.2507, 0.9191, 0.6346], ["O", 0.9974, 0.6573, 0.5519], ["O", 0.1878, 0.7887, 0.653], ["O", 0.8653, 0.5771, 0.6235], ["O", 0.2485, 0.9424, 0.3679], ["O", 0.5035, 0.7116, 0.6171], ["Ga", 0.5428, 0.7404, 0.3547], ["O", 0.1766, 0.0996, 0.533], ["O", 0.8865, 0.2793, 0.3081], ["O", 0.6097, 0.869, 0.8077], ["O", 0.2998, 0.7819, 0.3331], ["B", 0.9552, 0.1969, 0.4282], ["O", 0.8512, 0.3863, 0.7479], ["Ga", 0.889, 0.2533, 0.5156], ["O", 0.7921, 0.007, 0.751], ["B", 0.5453, 0.94, 0.8232], ["Ga", 0.5875, 0.064, 0.7223], ["O", 0.7267, 0.3441, 0.425], ["O", 0.8615, 0.9977, 0.3055], ["O", 0.48, 0.6772, 0.5038], ["O", 0.4498, 0.0575, 0.2922], ["B", 0.7621, 0.548, 0.6557], ["O", 0.6841, 0.7208, 0.3834], ["B", 0.7593, 0.7753, 0.8501], ["Ga", 0.472, 0.2465, 0.6641], ["O", 0.1327, 0.8231, 0.7355], ["O", 0.4862, 0.2501, 0.5998], ["Ga", 0.0973, 0.4761, 0.7495], ["O", 0.1226, 0.6092, 0.7085], ["Ga", 0.6088, 0.8343, 0.6729], ["O", 0.8009, 0.8694, 0.8881], ["O", 0.9572, 0.7383, 0.2049], ["O", 0.4354, 0.444, 0.5168], ["O", 0.3923, 0.4587, 0.8143], ["O", 0.8684, 0.6414, 0.4088], ["O", 0.6828, 0.6355, 0.8584], ["B", 0.2039, 0.1215, 0.4838], ["O", 0.9653, 0.172, 0.4766], ["B", 0.4157, 0.3217, 0.4949], ["O", 0.1544, 0.015, 0.4473], ["O", 0.9691, 0.8924, 0.5224], ["O", 0.3626, 0.611, 0.3558], ["B", 0.1848, 0.8145, 0.3376], ["B", 0.5748, 0.1225, 0.2667], ["O", 0.2921, 0.2515, 0.4665], ["O", 0.7404, 0.7466, 0.5514], ["B", 0.0685, 0.081, 0.6409], ["B", 0.8558, 0.2854, 0.7195], ["Ga", 0.988, 0.1999, 0.3234], ["O", 0.9265, 0.4104, 0.4784], ["O", 0.4817, 0.9085, 0.8672], ["Ga", 0.9757, 0.1188, 0.7366], ["O", 0.299, 0.0379, 0.664], ["B", 0.2666, 0.2581, 0.3025], ["O", 0.7556, 0.1851, 0.6924], ["B", 0.3494, 0.4094, 0.6991], ["O", 0.7886, 0.803, 0.4641], ["O", 0.6457, 0.0622, 0.2481], ["O", 0.5902, 0.9318, 0.3514], ["Ga", 0.9558, 0.7078, 0.2692], ["B", 0.3956, 0.5749, 0.6263], ["Ga", 0.6795, 0.3845, 0.7424], ["O", 0.4992, 0.9033, 0.6903], ["O", 0.9639, 0.4887, 0.3946], ["Ga", 0.4622, 0.157, 0.8086], ["O", 0.4047, 0.911, 0.4263], ["B", 0.8719, 0.5689, 0.5731], ["O", 0.4932, 0.0091, 0.57], ["O", 0.3369, 0.9318, 0.5026], ["O", 0.5243, 0.1937, 0.7247], ["O", 0.1541, 0.5413, 0.3101], ["O", 0.0444, 0.9857, 0.6053], ["O", 0.3548, 0.2914, 0.7002], ["B", 0.1476, 0.7412, 0.7009], ["B", 0.2694, 0.6399, 0.3329], ["O", 0.5915, 0.3466, 0.8059], ["O", 0.0056, 0.9336, 0.3515], ["O", 0.0936, 0.7009, 0.4444], ["O", 0.2884, 0.2114, 0.3491], ["O", 0.5938, 0.7629, 0.2846], ["Ga", 0.7707, 0.6, 0.3525], ["O", 0.0281, 0.1711, 0.3906], ["B", 0.6124, 0.0443, 0.5401], ["B", 0.8998, 0.899, 0.3216], ["O", 0.7111, 0.1944, 0.5417], ["O", 0.8576, 0.5345, 0.2989], ["B", 0.6812, 0.6512, 0.716], ["O", 0.2772, 0.51, 0.5994], ["O", 0.8985, 0.1342, 0.578], ["O", 0.753, 0.6598, 0.6738], ["O", 0.2224, 0.1686, 0.8586], ["O", 0.0627, 0.052, 0.6915], ["O", 0.0838, 0.1476, 0.7895], ["Ga", 0.1977, 0.0062, 0.7218], ["O", 0.6755, 0.9608, 0.5625], ["Ga", 0.5742, 0.5075, 0.8136], ["Ga", 0.9699, 0.4626, 0.3257], ["O", 0.1877, 0.4819, 0.8055], ["Ga", 0.0492, 0.5911, 0.5013], ["B", 0.8287, 0.8082, 0.5134], ["H", 0.6638, 0.7357, 0.2776], ["H", 0.8701, 0.673, 0.1892], ["H", 0.2191, 0.8838, 0.263], ["H", 0.7269, 0.3289, 0.2648], ["H", 0.3478, 0.1178, 0.8841], ["H", 0.171, 0.2095, 0.8729], ["H", 0.7571, 0.8225, 0.9184], ["H", 0.4441, 0.971, 0.8763]]}, "structure_after_r2scan": {"lattice_angstrom": [[11.0, 0.0, 0.0], [-5.5, 9.526, 0.0], [0.0, 0.0, 27.104]], "sites_fractional": [["Mo", 0.2283, 0.6512, 0.0493], ["S", 0.8944, 0.3181, 0.9917], ["S", 0.8949, 0.3184, 0.1069], ["Mo", 0.3948, 0.9848, 0.0496], ["S", 0.0618, 0.6516, 0.9917], ["S", 0.0623, 0.651, 0.1068], ["Mo", 0.2278, 0.1512, 0.0494], ["S", 0.8943, 0.8176, 0.9931], ["S", 0.8945, 0.8193, 0.1068], ["Mo", 0.3946, 0.4845, 0.0494], ["S", 0.0614, 0.1517, 0.9916], ["S", 0.0613, 0.1519, 0.1069], ["Mo", 0.5615, 0.8181, 0.0495], ["S", 0.2283, 0.4848, 0.9916], ["S", 0.2281, 0.4845, 0.1069], ["Mo", 0.5611, 0.3176, 0.0495], ["S", 0.2281, 0.9845, 0.9919], ["S", 0.2278, 0.9845, 0.1073], ["Mo", 0.7271, 0.651, 0.0498], ["S", 0.3945, 0.3175, 0.9917], ["S", 0.3944, 0.3177, 0.107], ["Mo", 0.8943, 0.9856, 0.0494], ["S", 0.5614, 0.6514, 0.9918], ["S", 0.5606, 0.6511, 0.1072], ["Mo", 0.7277, 0.1514, 0.0495], ["S", 0.395, 0.8182, 0.9918], ["S", 0.3947, 0.8179, 0.1071], ["Mo", 0.895, 0.485, 0.0493], ["S", 0.5612, 0.1512, 0.9918], ["S", 0.5612, 0.1513, 0.1073], ["Mo", 0.0619, 0.8179, 0.0497], ["S", 0.7275, 0.4847, 0.9919], ["S", 0.7284, 0.4847, 0.1072], ["Mo", 0.0615, 0.3184, 0.0492], ["S", 0.7273, 0.9847, 0.9917], ["S", 0.7279, 0.985, 0.1072], ["O", 0.7612, 0.9619, 0.6414], ["Ga", 0.5713, 0.7573, 0.5575], ["B", 0.2771, 0.4594, 0.7888], ["O", 0.5961, 0.7402, 0.7252], ["O", 0.5682, 0.9833, 0.4878], ["Ga", 0.2076, 0.8845, 0.4372], ["Ga", 0.6717, 0.9632, 0.2899], ["O", 0.4207, 0.13, 0.8716], ["B", 0.7726, 0.0148, 0.5972], ["O", 0.0456, 0.7071, 0.356], ["O", 0.4055, 0.5107, 0.6646], ["B", 0.8612, 0.3707, 0.4269], ["O", 0.5175, 0.1765, 0.3763], ["O", 0.2525, 0.9327, 0.5848], ["Ga", 0.6144, 0.301, 0.5547], ["O", 0.6085, 0.4082, 0.3602], ["O", 0.2606, 0.1037, 0.7825], ["O", 0.1278, 0.8451, 0.2873], ["O", 0.9791, 0.3001, 0.7234], ["O", 0.0423, 0.3623, 0.5687], ["O", 0.552, 0.5782, 0.4508], ["O", 0.5428, 0.0572, 0.7937], ["B", 0.4754, 0.5647, 0.4928], ["O", 0.2732, 0.4434, 0.7371], ["O", 0.3776, 0.3159, 0.277], ["B", 0.3565, 0.959, 0.554], ["B", 0.1667, 0.5027, 0.5677], ["O", 0.7976, 0.8489, 0.7996], ["O", 0.8209, 0.758, 0.3015], ["O", 0.6738, 0.4335, 0.674], ["B", 0.4402, 0.9438, 0.4721], ["B", 0.0128, 0.2438, 0.596], ["Ga", 0.436, 0.9785, 0.3588], ["Ga", 0.1314, 0.0752, 0.3848], ["Ga", 0.4661, 0.2537, 0.3188], ["B", 0.725, 0.9148, 0.7871], ["O", 0.1717, 0.5932, 0.5352], ["B", 0.6218, 0.3093, 0.3909], ["O", 0.5015, 0.2756, 0.5012], ["B", 0.9787, 0.6366, 0.4014], ["O", 0.132, 0.2432, 0.29], ["O", 0.8689, 0.2488, 0.4121], ["B", 0.6658, 0.6972, 0.434], ["O", 0.6117, 0.2699, 0.2663], ["O", 0.0861, 0.2217, 0.6308], ["B", 0.0409, 0.9921, 0.5549], ["O", 0.6458, 0.564, 0.7521], ["B", 0.1644, 0.1245, 0.8113], ["O", 0.7838, 0.4549, 0.5542], ["B", 0.2443, 0.923, 0.6356], ["O", 0.9718, 0.6821, 0.5468], ["O", 0.1781, 0.792, 0.6542], ["O", 0.8516, 0.615, 0.6226], ["O", 0.2335, 0.9444, 0.3693], ["O", 0.4878, 0.7153, 0.6189], ["Ga", 0.5281, 0.7367, 0.3512], ["O", 0.1649, 0.0937, 0.5342], ["O", 0.8749, 0.2741, 0.3093], ["O", 0.611, 0.8878, 0.8154], ["O", 0.2852, 0.7866, 0.3321], ["B", 0.9529, 0.2006, 0.4293], ["O", 0.848, 0.3999, 0.7479], ["Ga", 0.8841, 0.2598, 0.516], ["O", 0.7743, 0.0188, 0.7514], ["B", 0.5416, 0.9575, 0.8273], ["Ga", 0.588, 0.0754, 0.7248], ["O", 0.7181, 0.3399, 0.4253], ["O", 0.8507, 0.9965, 0.3059], ["O", 0.4545, 0.6712, 0.5076], ["O", 0.4388, 0.0604, 0.2934], ["B", 0.7478, 0.5687, 0.6562], ["O", 0.665, 0.7121, 0.3817], ["B", 0.7738, 0.7846, 0.8461], ["Ga", 0.4628, 0.2467, 0.6654], ["O", 0.1189, 0.8293, 0.736], ["O", 0.4862, 0.2458, 0.6019], ["Ga", 0.0719, 0.4823, 0.7547], ["O", 0.1179, 0.6176, 0.7118], ["Ga", 0.5914, 0.842, 0.6735], ["O", 0.8597, 0.8726, 0.8823], ["O", 0.9516, 0.7154, 0.2046], ["O", 0.4228, 0.4423, 0.5185], ["O", 0.3747, 0.4551, 0.8177], ["O", 0.8525, 0.6361, 0.4091], ["O", 0.6794, 0.6488, 0.8557], ["B", 0.1955, 0.1172, 0.4852], ["O", 0.9657, 0.1815, 0.478], ["B", 0.4117, 0.3224, 0.4972], ["O", 0.141, 0.0108, 0.449], ["O", 0.9365, 0.9141, 0.5234], ["O", 0.3466, 0.6121, 0.3515], ["B", 0.1691, 0.818, 0.3378], ["B", 0.5638, 0.1253, 0.2676], ["O", 0.2903, 0.2454, 0.4684], ["O", 0.7157, 0.7254, 0.5479], ["B", 0.0553, 0.0845, 0.642], ["B", 0.8494, 0.2964, 0.7188], ["Ga", 0.9774, 0.1963, 0.3255], ["O", 0.9216, 0.4145, 0.4776], ["O", 0.4746, 0.9301, 0.8705], ["Ga", 0.9615, 0.1236, 0.7376], ["O", 0.2898, 0.0421, 0.6648], ["B", 0.2568, 0.2607, 0.3037], ["O", 0.7479, 0.2009, 0.691], ["B", 0.3387, 0.4103, 0.7007], ["O", 0.7682, 0.7991, 0.4623], ["O", 0.6348, 0.0661, 0.2487], ["O", 0.5765, 0.9283, 0.35], ["Ga", 0.9432, 0.7023, 0.2697], ["B", 0.3796, 0.5786, 0.6289], ["Ga", 0.6734, 0.401, 0.7423], ["O", 0.49, 0.9213, 0.6896], ["O", 0.9538, 0.4887, 0.3937], ["Ga", 0.456, 0.1704, 0.8064], ["O", 0.3896, 0.9036, 0.4257], ["B", 0.8648, 0.5833, 0.575], ["O", 0.4878, 0.0009, 0.5689], ["O", 0.33, 0.9361, 0.5023], ["O", 0.5214, 0.2058, 0.7266], ["O", 0.1375, 0.5484, 0.3065], ["O", 0.0305, 0.9892, 0.6064], ["O", 0.3448, 0.2921, 0.6996], ["B", 0.1383, 0.7475, 0.7026], ["B", 0.2539, 0.644, 0.3298], ["O", 0.5883, 0.3603, 0.8059], ["O", 0.9873, 0.9288, 0.3541], ["O", 0.0789, 0.6996, 0.4446], ["O", 0.2775, 0.2089, 0.3496], ["O", 0.5836, 0.7657, 0.2822], ["Ga", 0.7561, 0.5968, 0.3525], ["O", 0.0234, 0.1708, 0.3921], ["B", 0.605, 0.036, 0.5375], ["B", 0.8868, 0.8958, 0.322], ["O", 0.7007, 0.1856, 0.5381], ["O", 0.8412, 0.5292, 0.2998], ["B", 0.6546, 0.6601, 0.7177], ["O", 0.2588, 0.5151, 0.6031], ["O", 0.8872, 0.1369, 0.579], ["O", 0.7242, 0.6719, 0.6745], ["O", 0.1747, 0.1191, 0.8614], ["O", 0.048, 0.0545, 0.6924], ["O", 0.0682, 0.1478, 0.7903], ["Ga", 0.1861, 0.0128, 0.7221], ["O", 0.6719, 0.9552, 0.5597], ["Ga", 0.5594, 0.5144, 0.815], ["Ga", 0.9553, 0.4581, 0.3252], ["O", 0.1713, 0.4795, 0.8065], ["Ga", 0.0247, 0.5951, 0.5033], ["B", 0.805, 0.8073, 0.5121], ["H", 0.6498, 0.7355, 0.2729], ["H", 0.8772, 0.6358, 0.1877], ["H", 0.2018, 0.8842, 0.263], ["H", 0.7112, 0.338, 0.2642], ["H", 0.3321, 0.1222, 0.8811], ["H", 0.098, 0.1209, 0.8781], ["H", 0.847, 0.8239, 0.9132], ["H", 0.4384, 0.9954, 0.877]]}, "definitions": "The barrier for holes is the channel's valence edge less the insulator's, and that for electrons is the insulator's conduction edge less the channel's. By our own rule, the glass's valence edge passes over one filled level for every 20 anions, which in oxides usually puts it 0.2 to 0.7 eV under the highest, and with nitrogen can put it further. Its conduction edge passes over up to as many empty levels that are spread over fewer than ten atoms.", "run_times": ["r²SCAN and HSE06 on the channel in our DFT code, 2 runs (3 to 12 atoms): 8 to 30 s each on 16 vCPUs (AMD EPYC, Intel Xeon).", "melt, quench and vibrations of the glass with PET-MAD, 6 runs (125 atoms): 2,158 to 3,386 s each on 4 vCPUs (AMD EPYC).", "r²SCAN relaxation of the glass in our DFT code, 6 runs (125 atoms): 205 to 811 s each on 16 vCPUs (AMD EPYC, Intel Xeon).", "levels of the glass in our DFT code, once with HSE06 and twice with dielectric-dependent PBE0, 6 runs (125 atoms): 286 to 542 s each on 16 vCPUs (AMD EPYC).", "melt and quench of the film with PET-MAD, 16 runs (157 atoms): 2,192 to 3,874 s each on 4 vCPUs (AMD EPYC).", "relaxation of the sheet on the film with PET-MAD and D3, 16 runs (193 atoms): 557 to 1,065 s each on 4 vCPUs (AMD EPYC).", "r²SCAN+rVV10 relaxation of the stack in our DFT code, 16 runs (193 atoms): 68 to 177 s each on 16 vCPUs (AMD EPYC, Intel Xeon)."]}